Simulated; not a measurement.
{"material": "amorphous Si₈₂H₁₈ at 2.341 g/cm³", "nominal_atomic_percent": {"H": 18.0, "Si": 82.0}, "how_its_cells_were_made": "Learned potentials (NEPs) cooled 6 melts of about 111 atoms (starting temperature 1900 to 2100 K) at 4.2 to 290 K/ps, at the stated density. Of several coolings of each, the amorphous one of lowest energy was annealed by the learned potential PET-MAD. The amorphous ones were 6 from NEP89. VASP, in r²SCAN+rVV10 without spin, then relaxed each glass's atoms at 0 K. Springs hindered gas molecules from forming while it was hot. The density is an input. So fast a quench leaves far more dangling bonds than a real film has, and the composition may really crystallise or unmix.", "cell": "Number 6 of 6. One cell's values scatter about the glass's.", "atoms_in_the_cell": {"H": 20, "Si": 91}, "structure": {"method": "A learned potential's quench, last relaxed in r²SCAN+rVV10 by our DFT code.", "cubic_cell_side_angstrom": 12.225, "positions_angstrom": {"H": [[9.17, 0.12, 4.16], [7.09, 2.8, 0.84], [1.56, 4.48, 12.16], [1.75, 5.08, 1.98], [8.85, 0.34, 1.8], [7.06, 0.93, 2.03], [11.04, 6.45, 5.25], [9.84, 0.78, 11.97], [10.55, 1.42, 2.14], [9.82, 2.1, 5.35], [0.67, 0.28, 11.55], [11.84, 6.48, 3.04], [10.85, 4.16, 4.65], [12.05, 3.41, 0.62], [11.55, 4.37, 7.03], [11.09, 3.7, 2.63], [7.93, 3.0, 2.63], [0.92, 4.32, 4.12], [9.15, 2.95, 1.12], [10.27, 2.05, 7.66]], "Si": [[1.12, 7.21, 5.68], [4.59, 1.08, 8.06], [10.77, 8.3, 0.71], [5.02, 3.32, 8.62], [7.16, 3.99, 3.42], [8.35, 6.14, 0.27], [7.56, 8.22, 6.91], [7.11, 12.07, 10.46], [9.82, 8.84, 4.23], [4.24, 4.07, 0.54], [11.14, 3.93, 9.87], [0.55, 11.09, 12.07], [11.62, 7.54, 7.36], [4.37, 11.82, 1.24], [9.02, 11.14, 1.45], [0.07, 3.07, 6.91], [4.79, 6.32, 5.68], [9.16, 4.94, 7.21], [8.89, 3.15, 10.11], [1.89, 2.25, 10.34], [4.09, 8.33, 3.12], [3.12, 7.42, 6.92], [5.88, 0.45, 2.79], [1.86, 5.1, 5.0], [2.7, 1.3, 4.19], [6.54, 12.03, 8.15], [11.79, 11.95, 5.89], [4.01, 9.48, 1.05], [1.35, 7.62, 10.45], [10.08, 5.32, 5.13], [5.6, 4.51, 6.74], [4.37, 10.08, 4.67], [2.14, 3.15, 0.29], [6.03, 9.02, 12.16], [5.26, 0.7, 11.59], [7.88, 10.34, 11.81], [11.35, 10.37, 10.18], [0.13, 6.7, 12.21], [8.44, 11.9, 5.39], [2.78, 6.38, 9.04], [4.59, 7.03, 10.27], [5.16, 9.27, 10.01], [6.37, 2.89, 5.34], [9.11, 0.95, 10.67], [11.47, 4.55, 12.07], [2.2, 9.43, 11.79], [9.6, 9.02, 11.0], [2.09, 11.97, 1.68], [6.67, 3.86, 10.16], [1.48, 1.95, 2.24], [3.54, 0.65, 10.07], [4.76, 2.19, 3.84], [2.85, 1.44, 6.51], [2.3, 3.65, 6.78], [6.0, 2.83, 12.07], [6.04, 9.73, 7.9], [6.74, 6.15, 9.86], [4.01, 6.36, 0.23], [9.8, 8.82, 6.59], [2.5, 11.24, 3.87], [0.96, 10.22, 5.29], [6.24, 6.87, 0.85], [2.83, 4.03, 9.02], [9.93, 11.12, 7.03], [9.25, 4.07, 0.14], [1.14, 0.24, 7.48], [3.68, 5.95, 3.73], [2.08, 10.41, 8.08], [3.92, 9.6, 6.89], [11.51, 2.3, 2.87], [9.13, 7.42, 2.19], [1.91, 6.51, 1.53], [4.91, 4.21, 2.74], [0.68, 7.53, 3.31], [10.54, 5.93, 8.79], [11.25, 10.47, 1.47], [8.95, 6.91, 10.31], [6.78, 7.31, 4.93], [8.02, 9.78, 3.07], [6.5, 11.07, 4.35], [8.93, 2.72, 7.79], [7.17, 6.0, 7.6], [0.4, 8.99, 8.85], [11.29, 1.86, 5.15], [8.34, 5.93, 3.82], [6.41, 8.12, 2.78], [11.88, 9.61, 3.49], [3.22, 10.59, 10.09], [10.54, 0.02, 9.09], [7.51, 1.34, 6.64], [12.17, 1.86, 9.01]]}}, "density": {"method": "It's an input.", "g_per_cm3": 2.34}, "pressure": {"method": "The static pressure at that density, in r²SCAN+rVV10 by our DFT code.", "known_error": "It was within 1.5 GPa of VASP's in 19 films. It depends on the quench, and isn't a prediction of a deposited film's stress.", "gpa": 4.2}, "thermal_conductivity": {"method": "Calculated by the harmonic theory of Allen and Feldman, in r²SCAN+rVV10 without spin, by our plane-wave PAW DFT code. That relaxed the cell's atoms again at its volume, to 0.003 eV/Å, and found its force constants by perturbation theory, at 500 eV and the k-point (¼, ¼, ¼). They were interpolated to 4×4×4 wavevectors. The long-ranged forces of the Born charges are left out in this cell, where the filled and empty levels at that k-point, which may be a defect's, lie within 0.5 eV, and the levels there are smeared by 0.05 eV. A mode's diffusivity sums its couplings to the others by the heat flux, and we gave that sum's delta function a Gaussian's standard deviation of 1.2 meV, which is four spacings of the lower half of the modes. The modes have Bose–Einstein statistics, and the structure is frozen at every temperature. Anharmonicity, the long free paths of sound waves, any electrons' heat and a film's interfaces are left out.", "known_error": "It failed its check, and can read far too low. For 17 films of silicon nitride, silicon and carbon at room temperature, it gave a median 0.7 of the measured value, and 0.4 to 1.0 for eight in ten. It told them apart no better than one constant does. Hydrogenated silicon came out at a third of the measured value, and a bulk diamond-like carbon at under a tenth. Three carbon films read 0.8 to 1.5 at room temperature, and 0.4 to 0.9 at 100 K.", "cautions": ["Some of these results are doubtful; see the notes after them."], "at_300_k_w_per_m_k": 0.638, "along_x_y_and_z_at_300_k_w_per_m_k": [0.639, 0.605, 0.669], "by_temperature_w_per_m_k": {"100 K": 0.396, "150 K": 0.507, "200 K": 0.572, "250 K": 0.612, "300 K": 0.638, "400 K": 0.666, "500 K": 0.681, "600 K": 0.69}, "notes_on_the_results": {"cautions": ["In this cell, halving or doubling the Gaussian changes the value at 100 K by 11%."]}}, "run_times": ["r²SCAN+rVV10 relaxation, perturbation theory and Allen–Feldman sums in our DFT code (111 atoms): 1,485 s on 16 vCPUs (AMD EPYC)."]}